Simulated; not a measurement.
{"formula": "K4Nb6O17", "space_group": "Pnma", "property": "a calculation that gave no result", "of": "the optical frequencies, with the atoms that move in each", "method": {"name": "lattice dynamics at Γ, starting from the crystal as relaxed in HSEsol", "program": "our DFT code", "in_general": "The harmonic frequencies at the zone centre of the primitive cell are calculated in the ground state's own method and magnetic order, for a metal or an insulator. They leave out the longitudinal shift, anharmonicity and the rest of the zone, so they can't show that a crystal is stable. Against 15 or more crystals' measurements, r²SCAN's and HSE06's highest frequency was typically 2 or 3% off, more if soft. Our DFT code gives the force constants, or VASP the forces on displaced atoms, from which our own scripts take them. The scripts impose the crystal's symmetry and the acoustic sum rule, and find the modes."}, "notes": ["Its times may leave out other runs that it had begun."], "structure": {"cell": {"a": 32.916, "b": 7.765, "c": 6.428}, "sites": [["K", "4c", 0.0186, 0.25, 0.227], ["K", "4c", 0.0833, 0.25, 0.6643], ["K", "4c", 0.2178, 0.25, 0.3384], ["K", "4c", 0.281, 0.25, 0.84], ["Nb", "4c", 0.4048, 0.25, 0.3532], ["Nb", "4c", 0.4509, 0.25, 0.8087], ["Nb", "8d", 0.1257, 0.0073, 0.2296], ["Nb", "8d", 0.1743, 0.0027, 0.7859], ["O", "4c", 0.0029, 0.25, 0.633], ["O", "4c", 0.1198, 0.25, 0.2065], ["O", "4c", 0.169, 0.25, 0.7684], ["O", "4c", 0.3426, 0.25, 0.2775], ["O", "4c", 0.3812, 0.25, 0.689], ["O", "4c", 0.4289, 0.25, 0.1003], ["O", "4c", 0.4543, 0.25, 0.5044], ["O", "8d", 0.0681, 0.5116, 0.3002], ["O", "8d", 0.1089, 0.5124, 0.9046], ["O", "8d", 0.1484, 0.0027, 0.49], ["O", "8d", 0.1788, 0.5022, 0.0854], ["O", "8d", 0.2248, 0.5242, 0.7032]], "relaxed_in": "HSEsol", "starting_structure": "a measured one from the Crystallography Open Database"}, "notes_on_the_results": {"notes": ["It was stopped before it finished."]}, "run_times": {"this_calculation": ["Our DFT code, HSEsol DFPT Γ-point phonons with their ground state, unfinished (108 atoms, 9 k-points): 20 h on 32 vCPUs (Intel Xeon)."]}}